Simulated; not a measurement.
{"formula": "LaPuZn2As2O2", "space_group": "P4mm", "property": "refractive index and optical absorption", "method": {"name": "r²SCAN by independent particles, moved to HSE06's gap, without excitons, local fields, phonons or spin–orbit coupling", "program": "dft", "known_error": "In our test on PbTe, whose gap spin–orbit coupling nearly closes, this method falsely made it a solar cell of 28% efficiency."}, "notes": ["Spin–orbit coupling, which is left out, splits a partly filled f shell, and may change the gap and this spectrum markedly.", "The onsets share the error of HSE06's gap. We have no test on such magnets, and in our tests on four magnetic dioxides of actinides HSE06 missed the measured gap by 0.3 eV on average.", "The remaining notes are on the crystal's structure and ground state.", "A partly filled 5f shell has several states in r²SCAN, and a calculation can end in one that is up to 0.1 eV per atom above the lowest, with another gap and another ranking of the magnetic orders.", "r²SCAN puts the filled 5f levels of plutonium too high and the empty ones too low, so the real gap may be much wider than r²SCAN's.", "The ground state's two gaps alone don't show whether spin–orbit coupling has inverted the bands.", "With spin–orbit coupling a gap in r²SCAN is usually too narrow, unless the bands are inverted, so it needn't be nearer the real one than the gap without.", "r²SCAN can choose the wrong magnetic order, or give one to a crystal that really has none."], "caution": "Some of these results are doubtful; see the notes after them.", "values": {"refractive_index_at_long_wavelengths": 3.11, "electronic_permittivity": 9.66, "refractive_index_at_589_nm": 3.36, "refractive_index_at_589_nm_by_polarisation": {"across c": 3.4, "along c": 3.26}, "birefringence_at_long_wavelengths": 0.249, "birefringence_at_589_nm": 0.202, "abbe_number": null, "onset_of_direct_absorption_at_1_per_μm_eV": 1.27, "onset_above_band_gap_eV": 0.19, "onset_of_direct_absorption_at_10_per_μm_eV": 2.55, "direct_absorption_at_589_nm_per_μm": 6.2, "efficiency_of_an_ideal_solar_cell_0.5_μm_thick_by_direct_absorption_percent": 28.2}, "structure": {"cell": {"a": 4.054, "c": 9.012}, "sites": [["La", "1a", 0, 0, 0], ["Pu", "1b", 0.5, 0.5, 0.2677], ["Zn", "2c", 0.5, 0, 0.6317], ["As", "1a", 0, 0, 0.4608], ["As", "1b", 0.5, 0.5, 0.8053], ["O", "2c", 0.5, 0, 0.1395]], "relaxed_in": "r²SCAN", "starting_structure": "a calculated one from the Open Quantum Materials Database"}, "ground_state": {"method": "r²SCAN", "program": "dft", "energy_above_hull_meV_per_atom": 5, "magnetic_order": "ferromagnetic", "kind_of_order_is_decided_in_this_method": false}, "notes_on_the_results": {"notes": ["Spin–orbit coupling takes much of r²SCAN's gap, so this spectrum, which lacks it, may be far from the real one.", "Every transition is moved up by 0.65 eV, which makes the least direct gap 1.08 eV, as in HSE06. That is also its band gap.", "The transition across r²SCAN's least direct gap, at R, is forbidden or nearly so: its Kane energy 2|p|²/m is under 0.01 eV. The first transition at that point whose mean Kane energy is 1 eV or more lies 1.39 eV higher.", "Some polarisation reaches 1 per μm at 1.14 eV, and at 1.43 eV all of them do, a spread of 0.28 eV. By axis, it is first reached at 1.18 eV across c and 1.43 eV along c. In between, the strongest absorption falls back to 1.6 per μm, at 1.27 eV.", "Up to 8 eV, the mean ε₂, smoothed by 0.1 eV, has a peak of 18 at 4.4 eV.", "Light of 589 nm lies above the direct gap, so the index there is the real part of a complex one, which we haven't tested and which can change fast with the wavelength. The mean index rises by 0.3890 from 656 to 486 nm, for an Abbe number of 6.1, which doesn't count, since the crystal absorbs at or near those wavelengths.", "Sunlight (AM1.5G) offers 44.5 mA/cm² above the band gap of 1.08 eV, of which a film 500 nm thick on a mirror, with no reflection at its front, absorbs 38.9. With only the radiative loss of a perfect absorber with that gap, a film's efficiency would be 28.2%. That is as uncertain as the absorption near the edge.", "The shift exceeds the gap that it corrects, so the strength of the absorption near the edge is uncertain. Where that absorption is strong, the index is uncertain too, even at long wavelengths. In a magnet one shift for all transitions is crude, and those within an ion's own shell, which colour many such crystals, are missing. Its magnetic order, with its orbitals, has less symmetry than the given structure, and so adds to any difference between polarisations. Domains, or warmth, would average that part out. With Pu, spin–orbit coupling could lower the edge by anything from almost nothing to about 1.2 eV, and no value from this spectrum is corrected for that. If p, d or f levels of Pu form a band edge, spin–orbit coupling mixes them, which can brighten a weak or forbidden transition, though not one that parity forbids, and can shrink the spread between polarisations. r²SCAN misplaces the f levels of La and Pu, so the transitions from or to them are unreliable.", "The order of its spins splits polarisations that the given structure makes alike, so the spread of the onsets is unsure, and the birefringence may owe something to that order.", "The remaining notes are on the crystal's structure and ground state.", "The ground state's moments on plutonium are the spins alone, without the orbital moments that spin–orbit coupling brings. The real moments on plutonium, and their order, may be quite different, or they may vanish.", "The magnetic order is undecided, since an order that lay near or below parallel spins in rougher runs has no final run on this structure.", "A distortion to a lower symmetry shifts atoms by up to 0.01 Å, which is averaged out in the structure that is given."]}, "run_times": {"this_property": ["HSE06 single point with band energies, 2 runs (8 atoms, 75 k-points, bands at 13 k-points, spin-polarised): 8.3 to 10 min each on 16 vCPUs (Intel Xeon).", "PBEsol+U single point, 2 runs (8 atoms, 18 k-points, spin-polarised): 9 to 13 s each on 4 vCPUs.", "PBEsol+U search for the lowest filling of the orbitals (8 atoms, 18 k-points, spin-polarised, light settings): 64 s on 4 vCPUs (Intel Xeon).", "r²SCAN single point with independent-particle optics, 2 runs (8 atoms, 252 k-points, spin-polarised): 1.9 min (1 k-point for the optics, 35 empty bands) and 35 min (54 empty bands, k·p interpolation between the k-points) on 4 vCPUs.", "Together these used 7.5 vCPU-hours."]}}